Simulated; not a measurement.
{"formula": "RbCr3S5", "space_group": "C2/m", "property": "lattice thermal conductivity", "of": {"temperature_K": 300}, "method": {"name": "the phonons' Boltzmann equation with three-phonon, four-phonon and isotope scattering but none by spins, and wave-like tunnelling between branches, on forces from r²SCAN", "program": "The DFT code, phono3py 4.13 and FourPhonon 1.3, with our own scripts for the force constants", "known_error": "In our test of r²SCAN near 300 K on 44 crystals that are bonded in three dimensions, it lay typically 13% above single crystals' measured values and 50% above polycrystals', and one in ten was off by a factor of 2. None of those was a metal or a magnet, or held hydrogen."}, "notes": ["The crystal is taken as perfectly ordered, and any mixing of its elements on one kind of site, as in a solid solution, would usually lower the conductivity, and greatly if their masses differ widely.", "The conductivity is a mean over directions, for the perfect lattice as it is at 0 K, whether or not that survives to this temperature.", "The force constants were fitted to the forces in 40 randomly displaced supercells, with Born charges found by perturbation theory with PBEsol+U, on the crystal as relaxed in that, with a U of 2.8 eV on Cr.", "The strongest bonds set the cubic forces' share, which says little of a loosely held atom.", "The carriers' medians are weighted by the heat that each mode carries, and that of the free path needn't be the product of the other two. These medians follow whichever modes still carry the heat, so more scattering can raise them.", "The carriers' speed along a direction is only its part that way, and the figures that name no direction are of the mean.", "Branches are counted from the lowest at each wavevector.", "The phonons' mesh has 390 wavevectors, and a listed mode's share of the heat is that of all its equivalent wavevectors together. The modes nearest Γ also stand for the longer waves that the mesh misses, so their shares, and those of the lowest frequencies, depend on the mesh.", "Tunnelling between branches is in the conductivity, and is left out of the shares of the heat and of the medians.", "An element's sites are numbered in the order in which the structure lists them.", "The heat capacity and the diffusivity too are the vibrations' alone.", "Wavevectors q are in the reciprocal axes of the conventional cell.", "The remaining notes are on the crystal's structure and ground state.", "r²SCAN can choose the wrong magnetic order, or give one to a crystal that really has none."], "caution": "The crystal's structure or ground state is in some doubt; see the notes after the results.", "structure": {"cell": {"a": 19.538, "b": 3.533, "c": 12.197, "beta": 123.03}, "sites": [["Rb", "4i", 0.246, 0, 0.3332], ["Cr", "2a", 0, 0, 0], ["Cr", "2c", 0, 0, 0.5], ["Cr", "4i", 0.3363, 0, 0.1112], ["Cr", "4i", 0.486, 0, 0.731], ["S", "4i", 0.0755, 0, 0.8936], ["S", "4i", 0.0912, 0, 0.4175], ["S", "4i", 0.2427, 0, 0.8836], ["S", "4i", 0.4207, 0, 0.8476], ["S", "4i", 0.425, 0, 0.3494]], "relaxed_in": "r²SCAN", "starting_structure": "a calculated one from the Materials Project"}, "values": {"conductivity_W_per_m_K": 6.1, "conductivity_by_axis_W_per_m_K": {"a": 2.9, "b": 11, "c": 4.6}, "principal_conductivities_W_per_m_K": [2.6, 4.7, 11], "isotopically_pure_conductivity_W_per_m_K": 6.2, "conductivity_in_100_nm_grains_W_per_m_K": 4.2, "conductivity_by_axis_within_one_100_nm_grain_W_per_m_K": {"a": 1.7, "b": 8.4, "c": 2.8}, "frequency_below_which_heat_is_carried_in_100_nm_grains_cm-1": {"50%": 107, "90%": 198}, "percent_of_heat_by_the_lowest_three_branches_in_100_nm_grains": 30, "lattice_thermal_diffusivity_mm2_per_s": 3.2, "isochoric_heat_capacity_MJ_per_m3_K": 1.89, "heat_carriers": {"median_free_path_nm": 23, "median_speed_km_per_s": 2.7, "median_lifetime_ps": 9.0, "percent_of_heat_capacity_that_carries_half_the_heat": 2.1}, "heat_carriers_along_the_best_direction": {"median_speed_km_per_s": 2.2, "median_lifetime_ps": 7.3, "percent_of_heat_capacity_that_carries_half_the_heat": 3.3}, "heat_carriers_along_the_worst_direction": {"median_speed_km_per_s": 1.8, "median_lifetime_ps": 29, "percent_of_heat_capacity_that_carries_half_the_heat": 0.19}, "frequency_below_which_heat_is_carried_cm-1": {"50%": 85, "90%": 186}, "percent_of_heat_by_frequency_cm-1": {"0 to 25": 7, "25 to 50": 27, "50 to 75": 14, "75 to 100": 8, "100 to 125": 17, "125 to 150": 9, "150 to 175": 5, "175 to 200": 6, "200 to 225": 2, "over 225": 4}, "percent_of_heat_by_branch": {"1": 14, "2": 15, "3": 16, "4": 1, "5": 3, "6": 2, "7 to 54": 48}, "modes_that_carry_the_most_heat": [{"branch": 3, "at": "q = (0, 1/13, 0)", "equivalent_wavevectors": 2, "frequency_cm-1": 43, "speed_km_per_s": 5.6, "lifetime_ps": 40, "percent_of_heat": 2.8}, {"branch": 3, "at": "q = (0, 0, 1/5)", "equivalent_wavevectors": 2, "frequency_cm-1": 35, "speed_km_per_s": 5.1, "lifetime_ps": 57, "percent_of_heat": 2.6}, {"branch": 3, "at": "q = (1/3, 0, −1/5)", "equivalent_wavevectors": 2, "frequency_cm-1": 31, "speed_km_per_s": 4.8, "lifetime_ps": 53, "percent_of_heat": 2.1}, {"branch": 3, "at": "q = (1/3, 1/13, −1/5)", "equivalent_wavevectors": 4, "frequency_cm-1": 51, "speed_km_per_s": 4.8, "lifetime_ps": 27, "percent_of_heat": 2.1}, {"branch": 3, "at": "q = (1/3, 0, 0)", "equivalent_wavevectors": 2, "frequency_cm-1": 35, "speed_km_per_s": 5.0, "lifetime_ps": 39, "percent_of_heat": 1.7}, {"branch": 2, "at": "q = (0, 1/13, 1/5)", "equivalent_wavevectors": 4, "frequency_cm-1": 32, "speed_km_per_s": 3.2, "lifetime_ps": 48, "percent_of_heat": 1.6}, {"branch": 2, "at": "q = (1/3, 0, −1/5)", "equivalent_wavevectors": 2, "frequency_cm-1": 20, "speed_km_per_s": 3.1, "lifetime_ps": 99, "percent_of_heat": 1.6}, {"branch": 2, "at": "q = (1/3, 1/13, 0)", "equivalent_wavevectors": 4, "frequency_cm-1": 32, "speed_km_per_s": 3.1, "lifetime_ps": 48, "percent_of_heat": 1.6}], "heat_capacity_weighted_anharmonic_linewidth_percent_of_frequency": 0.83, "cubic_forces_at_classical_thermal_displacements_percent_of_harmonic": 16, "four_phonon_percent_of_heat_carrying_phonons_scattering": 8, "tunnelling_percent_of_conductivity": 3}, "ground_state": {"method": "r²SCAN", "program": "dft", "energy_above_hull_meV_per_atom": 0, "magnetic_order": "antiferromagnetic", "kind_of_order_is_decided_in_this_method": false}, "notes_on_the_results": {"notes": ["The direction of the lowest principal value lies 10° from the normal to b and c.", "The forces are those of the antiferromagnetic state that was calculated, at 0 K. Its spins then have less symmetry than the crystal, so the fit averages the force constants over their domains, and misses the harmonic forces by 1.7%. Heat that the spins carry is left out, and so is their scattering of phonons. That scattering would lower the lattice's part, above all where the spins are disordered. In our test at 300 K, MnF₂, MnO and MnTe, and NiO and Fe₂O₃ with a U, came out at 0.7 to 1.4 times their measured conductivities, but Cr₂O₃ at 3.4 times.", "The conductivity would be 10% higher without four-phonon scattering, and 2% lower in the relaxation-time approximation.", "Our own correction for the longest sound waves, which phono3py's mesh samples poorly, gives 11% of the conductivity.", "The grains' walls are taken to scatter every phonon. The conductivity in grains includes 0.20 W/(m K) of tunnelling, which was calculated again with the walls' scattering added to the modes' widths. The values by axis within one grain include tunnelling.", "Tunnelling isn't calculated again for the mean values without four-phonon scattering and with one isotope of each element, but is held at 0.19 W/(m K).", "By the fitted force constants, the lowest optical mode at Γ is 64 cm⁻¹, with 39% of its kinetic energy on Rb, 34% on S (11% on S2 and 11% on S4) and 27% on Cr; and the lowest mode of the waves that double the cell, at the zone-boundary point q = (1, 0, 0), is 28 cm⁻¹, moving the atoms mostly along c, with 47% of its kinetic energy on S (15% on S2 and 14% on S4), 42% on Cr (18% on Cr4 and 11% on Cr2) and 11% on Rb. Under 40 cm⁻¹ the fit can be off by tens of cm⁻¹, and can hide a weak instability. A mode can be low because its atoms are heavy, so these shares needn't show which atom is held most loosely.", "A separate calculation of its harmonic spectrum, by frozen waves, found no imaginary mode at its own wavevectors.", "The remaining notes are on the crystal's structure and ground state.", "The magnetic order is undecided, since the lowest states are too close to rank with confidence.", "In its magnetic order, a distortion shifts atoms by up to 0.03 Å, which is averaged out in the structure that is given.", "Without a U, the gap in r²SCAN of a compound with moments on an open d shell can be several times too narrow."]}, "run_times": {"this_property": ["Drawing of randomly displaced supercells: 2 s on 4 vCPUs (AMD EPYC).", "r²SCAN single point, 44 runs (spin-polarised): from 41 s (108 atoms, 4 k-points) to 5.7 min (180 atoms, 12 k-points) on 16 vCPUs, summing to 67 min.", "PBEsol+U single point, 2 runs (36 atoms, spin-polarised): 14 s (20 k-points) and 35 s (90 k-points) on 16 vCPUs (AMD EPYC).", "PBEsol+U relaxation (36 atoms, 20 k-points, spin-polarised, 5 steps): 23 s on 16 vCPUs (AMD EPYC).", "PBEsol+U single point with band energies, 2 runs (36 atoms, 90 k-points, spin-polarised): 86 s (bands at 34 k-points) and 99 s (bands at 51 k-points) on 16 vCPUs (AMD EPYC).", "PBEsol+U DFPT permittivity and Born charges with their ground state (36 atoms, 40 k-points, further k-points of its own for the field's response, spin-polarised): 6.2 min on 16 vCPUs (AMD EPYC).", "phono3py and FourPhonon, phonon Boltzmann transport with three-phonon scattering and randomly sampled four-phonon processes, after a fit of force constants to given forces (18 atoms, 390 three-phonon q-points): 6.0 min on 16 vCPUs (AMD EPYC).", "Together these used 22 vCPU-hours."]}}